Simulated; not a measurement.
{"formula": "MgB9N", "space_group": "R-3m", "property": "point defect", "of": {"defect": "interstitial H"}, "method": {"name": "HSE06 supercell at one k-point, with the atoms held where r²SCAN left them after a search in PBEsol, and corrected for its size", "program": "VASP 6.6.1, with our DFT code for the band gap and the permittivities, and pydefect 0.10.1 for the correction", "known_error": "Hydrogen's levels were 0.09 eV from measured ones on average in eight semiconductors."}, "notes": ["Charges from +1 to −1 were calculated, in a supercell of 88 atoms whose images lie 9.2 Å apart. There, at one mean-value k-point, away from Γ, VASP relaxed eleven defect structures with PBEsol, and then, with r²SCAN, the best at each charge that the defect held. A relaxation stops, often at its first step in the second functional, once it is predicted to gain under 4 meV more in the first or 8 meV in the second, and that gain is counted. One that runs out of steps may have up to 50 meV left. The size correction (after Kumagai and Oba) uses a static permittivity of 9.3 to 17.5 by axis.", "Only its likeliest places were calculated, so a lower one may have been missed. Only the nearest neighbours are listed, so longer bonds may be left out.", "The remaining notes are on the crystal's structure and ground state.", "The gap in r²SCAN is typically 20 to 30% too narrow, by our tests."], "caution": "Some of these results are doubtful; see the notes after them.", "structure": {"cell": {"a": 5.478, "c": 19.987}, "sites": [["Mg", "6c", 0, 0, 0.1959], ["B", "18h", 0.1059, 0.8941, 0.5362], ["B", "18h", 0.1078, 0.8922, 0.0676], ["B", "18h", 0.1562, 0.8438, 0.6827], ["N", "6c", 0, 0, 0.3004]], "relaxed_in": "r²SCAN", "starting_structure": "a measured one from the Crystallography Open Database"}, "values": {"host_band_gap_eV": 2.37}, "ground_state": {"method": "r²SCAN", "program": "our DFT code", "energy_above_hull_meV_per_atom": 0, "magnetic_order": "none"}, "notes_on_the_results": {"notes": ["VASP then ran HSE06 on two of the defect's structures and on the perfect cell, with the atoms held. Those are the states that were stable in r²SCAN or might become so, and the hybrid hasn't tested any other charge. The valence-band top is the perfect cell's highest level, moved by r²SCAN's step from its k-point to the true top, and the gap of 2.4 eV is HSE06's by our DFT code.", "As the Fermi level rises through the gap, the defect's charge seems to go from +1 to −1. (+1/−1) isn't settled: at a charge of 0, not every starting structure settled in the search for a distortion that traps its electron. Whatever that state's energy, the charges +1 and −1 cross 1.49 eV above the valence-band top and 0.88 eV below the conduction-band bottom, so the donor level is at least that deep. The charge of −1 may not be stable at all, since the state at a charge of 0 may lie lower.", "Counting from the valence-band top, the study from r²SCAN's energies, in the same gap, has (+1/−1) unsettled at 1.45 eV.", "At a charge of +1, it has 2 B at 1.26 to 1.34 Å. At a charge of −1, it has 2 Mg at 1.73 Å and 3 B at 2.10 Å.", "Not every starting structure settled in the search for a distortion that traps an electron at a charge of +1, so a lower state at a charge of 0 may have been missed."]}, "run_times": {"this_property": ["Our DFT code, r²SCAN single point (22 atoms, 108 k-points): 7 s on 4 vCPUs (Intel Xeon 6975P-C).", "Our DFT code, HSE06 single point with band energies (22 atoms, 108 k-points, bands at 3 k-points): 1.8 min on 16 vCPUs (Intel Xeon).", "Our DFT code, r²SCAN single point with band energies (22 atoms, 128 k-points, bands at 4 k-points): 5 s on 4 vCPUs (Intel Xeon 6975P-C).", "Our DFT code, r²SCAN DFPT Γ-point phonons, permittivity and Born charges with their ground state (22 atoms, 108 k-points, 108-point k-mesh for the density and further k-points of its own for the field's response): 21 s on 16 vCPUs (AMD EPYC).", "pydefect, finite-size charge corrections, 17 runs: 2 to 5 s each on 4 vCPUs, summing to 42 s.", "Its runs, timed or not, include those on the perfect crystal, and the semilocal search for the defect's structures."]}}